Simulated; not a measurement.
{"material": "amorphous SiO₂/largely crystalline HfO₂ with an oxide layer of 75% Ce and 25% Eu", "family": "dipole layers between amorphous silica and largely crystalline hafnia", "design": {"dopant": "Eu", "codopant": "Ce", "share": 75}, "added_cations_1e14_per_cm2": {"Ce": 5.44, "Eu": 1.81}, "method": "Learned potentials made this structure. NEP89 quenched the two films, and PET-MAD relaxed them, and then, with every mass set to 25 u, melted the middle of the stack at 5000 K, held it at 3200 K for 4.5 ps, cooled it to 1400 K in 9 ps and then to 100 K, and relaxed it. r²SCAN in VASP at 420 eV (PAW, Γ point, dipole correction) then relaxed it for up to 12 steps, towards 0.12 eV/Å. Atoms tagged 0 stayed where the potentials put them, and those tagged 2 moved as one body. A threshold shift is the vacuum step of a blank, which is the same stack with a layer of HfO₂, less this stack's. The learned potential is poor for open 4f shells, so it melted Y in place of Eu, and only the DFT relaxation tells the two apart. There Eu is trivalent, with its 4f electrons held in the core, so their levels are left out of the gap. Our DFT code has no PAW file of Eu, Gd or Yb with 4f in the core, so VASP calculated these cells. The undoped ones are our DFT code's.", "check_against_measurements": "This method missed its check: for six elements, differences between mean shifts were 0.32 V off, where 0.25 was allowed and predicting no change gives 0.44. That supports a large change's direction, and not its size. The other quantities are unchecked. No measured shift was compared for Ce. No measured shift was compared for Eu.", "limits": "There is no silicon channel, gate metal or fixed charge, and the layer was put at the interface by hand. The potentials have no explicit long-range electrostatics. PET-MAD's energies favour large dipoles more than r²SCAN's do, so it probably exaggerates differences between layers. The slab's free faces can set its gap. The melt's height is fixed by an assumed volume for each oxide, which the added thickness mostly repeats.", "note": "This is one small glass. Its step scatters from glass to glass by 0.6 to 1.2 V, depending on the layer, so only the mean of many is a prediction. A state's shares are of its weight inside VASP's PAW spheres, and another division would give other shares.", "zero_of_the_shifts": "The blank only adds HfO₂ to HfO₂, which should shift nothing, yet its vacuum step lies 0.26 ± 0.05 V from that of the stack with no layer, for an unknown cause. So the zero of these shifts is unsure by about that much, and those from the blank were mostly more negative than the measured ones.", "threshold_shift_of_all_cells_V": {"mean": -0.483, "standard_error": 0.062, "cells": 123, "mean_from_the_stack_with_no_layer": -0.203}, "left_out_of_the_mean_because": "the gap was under 0.2 eV", "r2SCAN": {"vacuum_step_hafnia_less_silica_eV": -2.647, "slab_gap_eV": 0.037, "highest_filled_state_shares": {"O": 0.92, "Si": 0.01, "Hf": 0.0, "Eu": 0.0, "Ce": 0.07}, "lowest_empty_state_shares": {"O": 0.01, "Si": 0.0, "Hf": 0.0, "Eu": 0.0, "Ce": 0.99}, "threshold_shift_V": 1.021, "largest_force_left_eV_per_angstrom": 0.753, "dopants": {"Ce": {"effective_coordination_number": 4.82, "oxygen_bond_angstrom": 2.236, "share_of_its_oxygens_on_Si": 0.35, "share_of_its_oxygens_on_Hf": 0.69}, "Eu": {"effective_coordination_number": 6.13, "oxygen_bond_angstrom": 2.337, "share_of_its_oxygens_on_Si": 0.64, "share_of_its_oxygens_on_Hf": 0.27}}, "Si_O_Si_bridges": 41, "oxygens_on_one_Si": 15, "O_O_bonds": 0}, "structure_from_the_learned_potentials": {"cell_angstrom": [10.5, 10.5, 30.0], "elements": "O O O Si O Si Si Si O O O O O O Si O Si Si O O O O O O Si O Si O O Si Si Si O Si O O O Si Si O O O O O O O O Si O O O Si O Si O O O O O O Si O Si O Si O Si O Si O Si O O O O O O O Hf O O O O O O Hf Hf Hf O Hf O Hf O O Hf O O O O O O O O O O Hf O O Hf O O O O Hf O Hf Hf O O O O Hf O Hf O O Hf O O O Hf Hf O O Hf Hf Hf Hf O Hf Hf O O Hf O Eu Ce Ce O O O O O Ce O O O Ce Ce O Ce O Eu O O O O", "tags": "10100011111111100111100011000101010111110011101110101110000000100111000011211211212212221111122212121121122211221111222221211221111121222221222111111111111111111111111", "positions_angstrom": [[6.753, 5.514, 7.532], [4.009, 0.845, 5.999], [2.391, 2.163, 12.572], [4.506, 9.771, 6.114], [3.148, 3.468, 6.467], [2.521, 4.906, 7.063], [1.185, 5.973, 14.093], [8.229, 3.059, 9.065], [4.781, 1.564, 13.032], [2.625, 5.382, 13.67], [9.277, 2.656, 12.961], [1.393, 6.156, 19.113], [5.379, 4.636, 9.656], [3.714, 8.172, 17.293], [4.499, 0.036, 13.53], [4.399, 2.02, 8.359], [7.486, 9.611, 6.306], [5.283, 3.005, 9.329], [4.523, 3.975, 12.65], [5.277, 2.272, 10.831], [7.038, 8.083, 11.829], [7.993, 0.663, 6.164], [10.472, 0.589, 6.549], [8.596, 8.468, 5.891], [6.37, 9.557, 11.597], [3.438, 5.89, 11.152], [9.773, 7.464, 6.447], [3.448, 8.718, 5.403], [9.188, 4.302, 8.577], [3.898, 2.631, 11.898], [3.411, 1.947, 7.062], [2.058, 1.297, 13.968], [0.634, 7.739, 5.558], [9.068, 0.789, 18.562], [2.069, 1.305, 7.72], [0.526, 1.013, 14.373], [9.877, 9.172, 12.616], [8.105, 7.317, 10.892], [3.899, 5.485, 12.661], [6.722, 2.825, 8.612], [2.666, 6.396, 6.355], [0.243, 10.16, 8.945], [8.754, 8.515, 9.994], [4.965, 6.436, 13.414], [3.206, 3.33, 10.485], [9.349, 5.873, 6.374], [5.967, 9.825, 10.05], [0.068, 7.883, 12.035], [0.722, 8.114, 10.548], [8.902, 1.745, 8.443], [2.891, 10.367, 13.781], [9.834, 4.478, 7.088], [1.083, 7.292, 13.141], [6.287, 5.894, 8.968], [8.298, 3.14, 10.68], [1.863, 9.152, 7.243], [10.144, 7.732, 8.024], [6.03, 9.548, 5.533], [9.42, 3.087, 6.283], [0.948, 4.583, 7.237], [9.185, 1.55, 6.842], [3.348, 5.159, 8.42], [2.831, 4.859, 10.019], [7.209, 9.273, 7.869], [2.166, 7.961, 6.129], [0.021, 3.707, 16.231], [10.244, 8.66, 9.345], [1.19, 6.344, 15.669], [1.078, 0.036, 7.605], [4.611, 9.432, 7.712], [5.838, 8.989, 8.667], [5.655, 7.423, 9.055], [2.683, 2.023, 15.288], [3.042, 7.886, 20.712], [1.738, 4.376, 24.544], [5.873, 4.39, 21.06], [0.121, 0.706, 18.079], [4.177, 0.867, 24.594], [9.846, 6.183, 20.074], [7.469, 1.681, 14.629], [1.773, 2.629, 22.588], [6.229, 7.538, 15.593], [1.737, 0.876, 24.541], [6.99, 7.87, 24.545], [5.254, 10.075, 14.881], [5.615, 4.37, 23.071], [0.367, 4.373, 23.069], [8.283, 6.119, 24.169], [0.669, 3.45, 18.657], [7.188, 2.869, 20.453], [8.73, 1.731, 19.868], [2.612, 5.841, 20.627], [2.898, 1.934, 18.928], [4.18, 4.369, 24.595], [5.614, 0.868, 23.072], [9.428, 0.872, 24.597], [3.098, 3.957, 20.594], [1.775, 9.621, 22.587], [8.101, 9.57, 15.73], [9.431, 4.371, 24.594], [9.634, 6.314, 18.076], [8.185, 5.853, 15.607], [9.746, 2.624, 22.779], [9.39, 6.693, 11.752], [8.243, 4.766, 20.156], [8.281, 9.619, 24.17], [9.751, 9.624, 22.781], [4.498, 2.619, 22.781], [7.22, 9.41, 20.424], [0.505, 4.593, 20.998], [7.025, 6.122, 22.586], [9.749, 6.121, 22.776], [6.081, 0.841, 20.838], [6.252, 5.565, 14.881], [8.246, 7.476, 20.438], [0.86, 5.233, 17.357], [8.28, 2.621, 24.172], [4.5, 9.618, 22.779], [7.026, 9.615, 22.588], [6.99, 4.373, 24.542], [1.739, 7.87, 24.538], [6.737, 0.567, 16.086], [1.776, 6.118, 22.582], [4.408, 8.141, 19.17], [0.382, 7.909, 20.907], [4.5, 6.119, 22.779], [0.364, 0.874, 23.071], [0.918, 0.819, 20.93], [5.806, 2.785, 19.033], [5.09, 1.028, 17.158], [1.681, 9.46, 20.543], [1.563, 2.773, 20.317], [9.431, 7.869, 24.591], [6.558, 6.719, 18.35], [0.367, 7.87, 23.067], [5.618, 7.868, 23.072], [3.031, 6.118, 24.167], [3.03, 2.62, 24.17], [4.18, 7.868, 24.595], [6.642, 6.102, 20.311], [3.031, 9.617, 24.169], [7.023, 2.619, 22.589], [6.987, 0.87, 24.542], [4.739, 0.976, 19.037], [7.321, 0.215, 12.237], [6.94, 2.441, 12.415], [1.514, 2.089, 17.052], [10.121, 4.17, 11.558], [6.227, 4.039, 16.223], [8.629, 9.765, 19.039], [5.782, 7.941, 20.92], [2.646, 4.222, 17.188], [4.425, 5.822, 15.954], [7.98, 7.585, 16.936], [7.49, 6.041, 10.145], [4.935, 9.493, 12.377], [1.195, 4.859, 10.299], [4.103, 7.845, 15.351], [8.854, 3.692, 14.926], [5.885, 9.574, 18.913], [4.708, 4.38, 17.632], [4.38, 6.064, 19.469], [9.089, 0.148, 13.831], [3.297, 9.938, 19.426], [8.089, 1.314, 17.381], [0.01, 4.93, 13.662], [7.258, 4.361, 13.57]]}, "structure_after_r2SCAN": {"cell_angstrom": [10.5, 10.5, 30.0], "elements": "O O O Si O Si Si Si O O O O O O Si O Si Si O O O O O O Si O Si O O Si Si Si O Si O O O Si Si O O O O O O O O Si O O O Si O Si O O O O O O Si O Si O Si O Si O Si O Si O O O O O O O Hf O O O O O O Hf Hf Hf O Hf O Hf O O Hf O O O O O O O O O O Hf O O Hf O O O O Hf O Hf Hf O O O O Hf O Hf O O Hf O O O Hf Hf O O Hf Hf Hf Hf O Hf Hf O O Hf O Eu Ce Ce O O O O O Ce O O O Ce Ce O Ce O Eu O O O O", "tags": "10100011111111100111100011000101010111110011101110101110000000100111000011211211212212221111122212121121122211221111222221211221111121222221222111111111111111111111111", "positions_angstrom": [[6.802, 5.544, 7.482], [4.009, 0.845, 5.999], [2.4, 2.098, 12.393], [4.506, 9.771, 6.114], [3.148, 3.468, 6.467], [2.521, 4.906, 7.063], [1.235, 5.904, 13.976], [8.225, 3.07, 9.031], [4.788, 1.509, 12.929], [2.632, 5.238, 13.534], [9.362, 2.601, 12.904], [1.472, 6.009, 18.925], [5.438, 4.658, 9.602], [3.571, 8.069, 17.222], [4.539, 0.004, 13.492], [4.399, 2.02, 8.359], [7.486, 9.611, 6.306], [5.304, 3.04, 9.257], [4.581, 3.923, 12.575], [5.268, 2.272, 10.738], [7.091, 8.059, 11.804], [7.993, 0.663, 6.164], [10.472, 0.589, 6.549], [8.596, 8.468, 5.891], [6.395, 9.519, 11.575], [3.503, 5.913, 11.107], [9.773, 7.464, 6.447], [3.448, 8.718, 5.403], [9.188, 4.302, 8.577], [3.915, 2.603, 11.781], [3.411, 1.947, 7.062], [2.138, 1.353, 13.854], [0.634, 7.739, 5.558], [9.186, 0.691, 18.346], [2.069, 1.305, 7.72], [0.65, 1.069, 14.447], [10.146, 9.25, 12.453], [8.173, 7.324, 10.86], [3.943, 5.428, 12.59], [6.734, 2.835, 8.552], [2.666, 6.396, 6.355], [0.243, 10.16, 8.945], [8.821, 8.556, 10.016], [4.983, 6.38, 13.391], [3.202, 3.376, 10.434], [9.349, 5.873, 6.374], [5.956, 9.814, 10.052], [0.219, 7.869, 11.927], [0.841, 8.018, 10.423], [8.902, 1.745, 8.443], [2.934, 10.386, 13.8], [9.834, 4.478, 7.088], [1.18, 7.25, 13.07], [6.339, 5.918, 8.913], [8.31, 3.178, 10.645], [1.863, 9.152, 7.243], [10.144, 7.732, 8.024], [6.03, 9.548, 5.533], [9.42, 3.087, 6.283], [0.948, 4.583, 7.237], [9.185, 1.55, 6.842], [3.348, 5.159, 8.42], [2.829, 4.902, 9.993], [7.209, 9.273, 7.869], [2.166, 7.961, 6.129], [0.135, 3.585, 16.061], [10.29, 8.653, 9.323], [1.278, 6.251, 15.557], [1.078, 0.036, 7.605], [4.611, 9.432, 7.712], [5.838, 8.989, 8.667], [5.655, 7.423, 9.055], [2.801, 2.267, 15.043], [3.118, 7.728, 20.497], [1.891, 4.218, 24.301], [6.009, 4.253, 20.823], [0.233, 0.505, 17.865], [4.33, 0.708, 24.35], [9.966, 6.032, 19.871], [7.478, 1.698, 14.535], [1.926, 2.471, 22.344], [6.245, 7.49, 15.584], [1.89, 0.717, 24.297], [7.143, 7.712, 24.301], [5.292, 10.026, 14.85], [5.768, 4.212, 22.827], [0.52, 4.214, 22.825], [8.436, 5.961, 23.925], [0.765, 3.264, 18.462], [7.354, 2.746, 20.246], [8.895, 1.616, 19.673], [2.724, 5.687, 20.402], [3.016, 1.79, 18.729], [4.333, 4.21, 24.351], [5.768, 0.71, 22.828], [9.581, 0.713, 24.353], [3.225, 3.815, 20.373], [1.928, 9.462, 22.343], [8.11, 9.513, 15.614], [9.584, 4.212, 24.351], [9.72, 6.143, 17.886], [8.247, 5.843, 15.544], [9.899, 2.465, 22.535], [9.472, 6.725, 11.723], [8.374, 4.619, 19.932], [8.434, 9.46, 23.926], [9.904, 9.466, 22.537], [4.651, 2.46, 22.538], [7.302, 9.279, 20.192], [0.638, 4.434, 20.775], [7.178, 5.963, 22.342], [9.902, 5.963, 22.532], [6.219, 0.664, 20.62], [6.306, 5.537, 14.831], [8.358, 7.342, 20.145], [0.963, 5.084, 17.188], [8.433, 2.462, 23.928], [4.653, 9.459, 22.535], [7.179, 9.457, 22.344], [7.142, 4.214, 24.298], [1.892, 7.711, 24.295], [6.802, 0.564, 15.955], [1.929, 5.959, 22.339], [4.478, 8.02, 19.003], [0.489, 7.765, 20.69], [4.653, 5.96, 22.535], [0.517, 0.716, 22.828], [1.042, 0.668, 20.708], [5.95, 2.634, 18.876], [5.178, 1.053, 17.015], [1.784, 9.322, 20.322], [1.7, 2.619, 20.099], [9.584, 7.71, 24.348], [6.657, 6.463, 18.129], [0.52, 7.712, 22.823], [5.771, 7.71, 22.828], [3.184, 5.96, 23.923], [3.183, 2.462, 23.926], [4.333, 7.71, 24.352], [6.783, 5.954, 20.088], [3.184, 9.459, 23.925], [7.176, 2.461, 22.345], [7.14, 0.711, 24.298], [4.852, 0.858, 18.878], [7.349, 0.182, 12.197], [6.929, 2.462, 12.342], [1.612, 1.933, 16.833], [10.129, 4.183, 11.506], [6.346, 3.934, 16.056], [8.666, 9.677, 18.797], [5.898, 7.788, 20.683], [2.729, 4.125, 17.087], [4.498, 5.731, 15.896], [8.08, 7.519, 16.845], [7.568, 6.07, 10.078], [4.971, 9.415, 12.389], [1.201, 4.937, 10.295], [4.117, 7.775, 15.279], [8.864, 3.638, 14.887], [5.972, 9.419, 18.656], [4.802, 4.207, 17.52], [4.454, 5.936, 19.233], [9.213, 0.161, 13.696], [3.454, 9.837, 19.35], [8.242, 1.312, 17.173], [-0.008, 4.933, 13.589], [7.377, 4.42, 13.481]]}, "run_times": ["melt and quench of 2 cells with the learned potential PET-MAD, 64 runs (167 atoms): 2,068 to 5,262 s each on 4 vCPUs (AMD EPYC, Intel Xeon).", "r²SCAN relaxation in VASP, 128 runs (167 atoms): 1,281 to 13,931 s each on 16 vCPUs (AMD EPYC, Intel Xeon).", "HSE06 single point in VASP, 4 runs (167 atoms): 1,666 to 3,541 s each on 16 vCPUs (AMD EPYC, Intel Xeon)."]}